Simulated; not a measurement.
{"material": "amorphous SiO₂/largely crystalline HfO₂ with an oxide layer of 75% Pm and 25% Lu", "family": "dipole layers between amorphous silica and largely crystalline hafnia", "design": {"dopant": "Pm", "codopant": "Lu", "share": 25}, "added_cations_1e14_per_cm2": {"Lu": 1.81, "Pm": 5.44}, "method": "Learned potentials made this structure. NEP89 quenched the two films, and PET-MAD relaxed them, and then, with every mass set to 25 u, melted the middle of the stack at 5000 K, held it at 3200 K for 4.5 ps, cooled it to 1400 K in 9 ps and then to 100 K, and relaxed it. r²SCAN in our DFT code at 500 eV (PAW, Γ point, dipole correction) then relaxed it for up to 12 steps, towards 0.12 eV/Å. Atoms tagged 0 stayed where the potentials put them, and those tagged 2 moved as one body. The undoped stacks' and crystalline oxides' values were calculated beforehand in our DFT code, with the same PAW files. A threshold shift is the vacuum step of a blank, which is the same stack with a layer of HfO₂, less this stack's. The learned potential is poor for open 4f shells, so it melted La in place of Pm, and only the DFT relaxation tells the two apart. There Pm is trivalent, with its 4f electrons held in the core, so their levels are left out of the gap.", "check_against_measurements": "This method missed its check: for six elements, differences between mean shifts were 0.32 V off, where 0.25 was allowed and predicting no change gives 0.44. That supports a large change's direction, and not its size. The other quantities are unchecked. No measured shift was compared for Lu. No measured shift was compared for Pm.", "limits": "There is no silicon channel, gate metal or fixed charge, and the layer was put at the interface by hand. The potentials have no explicit long-range electrostatics. PET-MAD's energies favour large dipoles more than r²SCAN's do, so it probably exaggerates differences between layers. The slab's free faces can set its gap. The melt's height is fixed by an assumed volume for each oxide, which the added thickness mostly repeats.", "note": "This is one small glass. Its step scatters from glass to glass by 0.6 to 1.2 V, depending on the layer, so only the mean of many is a prediction. A state's shares are as our DFT code divides it among the atoms, and another division would give other shares.", "caution": "Some of these results are doubtful; see the notes after them.", "zero_of_the_shifts": "The blank only adds HfO₂ to HfO₂, which should shift nothing, yet its vacuum step lies 0.26 ± 0.05 V from that of the stack with no layer, for an unknown cause. So the zero of these shifts is unsure by about that much, and those from the blank were mostly more negative than the measured ones.", "threshold_shift_of_all_cells_V": {"mean": -0.465, "standard_error": 0.071, "cells": 128, "mean_from_the_stack_with_no_layer": -0.201}, "r2SCAN": {"vacuum_step_hafnia_less_silica_eV": 0.518, "slab_gap_eV": 2.82, "highest_filled_state_shares": {"O": 0.94, "Si": 0.02, "Hf": 0.02, "Pm": 0.02, "Lu": 0.01}, "lowest_empty_state_shares": {"O": 0.58, "Si": 0.4, "Hf": 0.0, "Pm": 0.0, "Lu": 0.01}, "threshold_shift_V": -2.521, "largest_force_left_eV_per_angstrom": 0.532, "dopants": {"Lu": {"effective_coordination_number": 4.95, "oxygen_bond_angstrom": 2.224, "share_of_its_oxygens_on_Si": 0.64, "share_of_its_oxygens_on_Hf": 0.45}, "Pm": {"effective_coordination_number": 5.72, "oxygen_bond_angstrom": 2.391, "share_of_its_oxygens_on_Si": 0.62, "share_of_its_oxygens_on_Hf": 0.47}}, "Si_O_Si_bridges": 38, "oxygens_on_one_Si": 19, "O_O_bonds": 0}, "structure_from_the_learned_potentials": {"cell_angstrom": [10.5, 10.5, 30.0], "elements": "O O Si O Si Si Si O O O O Si O O O O O O O Si O Si O Si O Si Si O O Si O Si O O O O O Si O O Si O Si Si O O Si O O O O Si Si O O O Si O Si O O O O O O O O Si O Si Si O Hf O O Hf O Hf O O Hf O Hf O O O O O Hf Hf O O Hf O O O O Hf O O Hf O O O O O O O Hf Hf O O O O Hf O Hf O Hf Hf O O Hf Hf Hf O O Hf O O Hf O Hf O O O O Hf O Hf O O O O O O O Pm O Lu O O O Pm Pm O Pm O O O O Pm Lu Pm", "tags": "01110001101101101001010101101101101111000100010111111011000110001001110122111111122221211221121121211211112212212122222112221121222221112211212111111111111111111111", "positions_angstrom": [[1.367, 3.552, 9.213], [3.383, 2.696, 13.879], [7.174, 4.407, 9.368], [4.85, 9.994, 17.372], [2.68, 0.043, 7.418], [1.785, 3.06, 7.716], [7.221, 2.867, 6.101], [6.284, 7.086, 14.772], [9.067, 0.189, 10.698], [1.906, 1.447, 7.649], [4.974, 6.196, 12.486], [6.611, 3.057, 14.66], [5.672, 4.278, 8.804], [8.903, 7.358, 18.079], [5.967, 2.211, 15.792], [3.459, 10.0, 8.764], [2.686, 0.536, 12.49], [0.466, 3.497, 6.791], [2.461, 7.602, 8.743], [2.193, 6.21, 16.294], [6.526, 1.433, 5.7], [1.389, 0.135, 13.332], [8.234, 2.994, 7.454], [7.782, 9.652, 10.729], [9.153, 5.465, 6.724], [6.133, 5.955, 13.616], [1.221, 6.096, 13.427], [6.089, 9.77, 6.934], [8.189, 8.198, 11.25], [3.706, 7.234, 12.244], [8.081, 5.749, 9.042], [0.164, 10.37, 10.645], [2.349, 1.808, 16.495], [5.876, 3.805, 6.314], [1.66, 9.266, 17.367], [0.448, 9.902, 12.181], [8.252, 3.423, 14.746], [1.076, 2.958, 10.692], [10.291, 7.312, 8.037], [7.688, 7.738, 7.512], [4.943, 3.433, 7.625], [10.332, 3.74, 11.35], [8.811, 6.591, 7.844], [9.366, 3.856, 6.571], [3.839, 0.305, 6.27], [2.322, 6.36, 12.232], [5.399, 0.698, 6.666], [2.512, 2.981, 11.427], [1.032, 4.536, 13.759], [7.566, 5.842, 12.87], [1.763, 6.784, 14.814], [3.356, 2.019, 12.429], [9.062, 4.021, 16.091], [5.242, 8.067, 8.724], [7.658, 3.845, 10.706], [4.803, 1.62, 11.826], [3.756, 8.474, 9.295], [8.5, 3.417, 5.182], [6.584, 8.789, 8.101], [3.851, 8.091, 10.839], [5.891, 4.54, 14.481], [1.533, 9.385, 7.121], [3.312, 3.668, 7.414], [7.314, 9.8, 9.15], [3.694, 8.294, 13.385], [0.505, 9.265, 9.514], [5.182, 1.82, 7.857], [9.834, 6.971, 16.813], [10.286, 6.688, 12.894], [5.811, 0.784, 12.814], [1.046, 8.33, 8.3], [0.745, 1.359, 10.447], [8.411, 9.667, 23.284], [4.913, 0.603, 24.811], [8.578, 7.183, 20.813], [1.659, 8.912, 19.32], [3.495, 7.771, 19.646], [4.909, 3.655, 19.604], [6.85, 10.161, 19.235], [4.903, 5.21, 21.19], [10.148, 0.827, 20.553], [10.158, 5.535, 23.002], [1.406, 4.416, 23.288], [3.161, 0.279, 22.999], [3.159, 5.526, 22.993], [1.087, 7.149, 20.23], [10.161, 0.284, 22.991], [8.901, 10.482, 14.207], [1.76, 3.12, 15.006], [6.66, 7.002, 24.384], [1.408, 0.601, 24.812], [8.465, 1.956, 20.904], [4.943, 9.21, 19.215], [1.406, 3.043, 24.762], [1.334, 1.989, 20.554], [0.72, 1.568, 13.842], [4.905, 3.045, 24.766], [8.372, 3.348, 19.3], [3.158, 3.001, 22.806], [6.334, 7.637, 19.505], [6.662, 1.002, 20.811], [8.408, 5.855, 24.818], [1.38, 10.003, 21.142], [1.39, 4.845, 21.253], [10.433, 3.179, 16.158], [9.843, 1.948, 18.799], [10.159, 8.258, 22.805], [6.659, 8.256, 22.801], [6.798, 6.13, 20.827], [10.16, 7.005, 24.39], [4.91, 5.853, 24.807], [6.54, 2.347, 19.24], [10.161, 3.008, 22.804], [1.568, 9.785, 14.652], [3.161, 7.0, 24.381], [3.16, 8.252, 22.797], [10.161, 1.751, 24.386], [6.661, 0.284, 22.994], [6.661, 1.749, 24.389], [3.116, 1.111, 20.824], [8.443, 9.947, 21.194], [8.411, 0.601, 24.812], [1.41, 9.666, 23.283], [3.16, 1.75, 24.39], [10.157, 5.822, 20.749], [6.63, 4.962, 19.244], [8.409, 8.297, 24.758], [2.938, 6.143, 20.751], [4.909, 8.294, 24.755], [8.412, 3.043, 24.76], [4.909, 4.412, 23.287], [6.661, 5.531, 22.996], [8.41, 4.418, 23.29], [3.149, 10.29, 19.343], [3.189, 4.91, 19.302], [8.327, 4.671, 21.156], [1.412, 8.295, 24.756], [4.911, 9.666, 23.283], [5.001, 10.048, 21.124], [8.286, 8.721, 19.528], [1.412, 5.854, 24.813], [10.112, 9.726, 19.155], [6.655, 3.004, 22.809], [10.004, 4.68, 19.173], [3.641, 6.849, 16.651], [5.305, 10.449, 14.034], [6.73, 2.127, 13.294], [8.44, 8.286, 13.864], [6.849, 10.46, 11.812], [9.083, 5.574, 11.563], [0.886, 6.586, 17.249], [3.51, 2.251, 19.066], [8.038, 3.818, 17.303], [0.157, 10.49, 16.389], [5.825, 5.667, 16.994], [4.886, 3.839, 17.566], [9.047, 1.716, 12.888], [9.245, 5.662, 15.962], [9.723, 8.248, 15.815], [4.903, 2.116, 21.109], [2.308, 4.596, 16.306], [1.431, 3.346, 18.484], [4.438, 1.667, 17.113], [3.767, 9.046, 15.404]]}, "structure_after_r2SCAN": {"cell_angstrom": [10.5, 10.5, 30.0], "elements": "O O Si O Si Si Si O O O O Si O O O O O O O Si O Si O Si O Si Si O O Si O Si O O O O O Si O O Si O Si Si O O Si O O O O Si Si O O O Si O Si O O O O O O O O Si O Si Si O Hf O O Hf O Hf O O Hf O Hf O O O O O Hf Hf O O Hf O O O O Hf O O Hf O O O O O O O Hf Hf O O O O Hf O Hf O Hf Hf O O Hf Hf Hf O O Hf O O Hf O Hf O O O O Hf O Hf O O O O O O O Pm O Lu O O O Pm Pm O Pm O O O O Pm Lu Pm", "tags": "01110001101101101001010101101101101111000100010111111011000110001001110122111111122221211221121121211211112212212122222112221121222221112211212111111111111111111111", "positions_angstrom": [[1.367, 3.552, 9.213], [3.414, 2.883, 13.825], [7.102, 4.558, 9.553], [4.783, 10.298, 17.049], [2.68, 0.043, 7.418], [1.785, 3.06, 7.716], [7.221, 2.867, 6.101], [6.45, 7.266, 14.725], [9.114, 0.383, 10.559], [1.906, 1.447, 7.649], [5.139, 6.322, 12.371], [6.789, 3.292, 14.533], [5.672, 4.278, 8.804], [9.116, 7.377, 18.034], [6.336, 2.392, 15.72], [3.459, 10.0, 8.764], [2.688, 0.688, 12.458], [0.466, 3.497, 6.791], [2.461, 7.602, 8.743], [2.314, 6.341, 16.132], [6.526, 1.433, 5.7], [1.349, 0.317, 13.246], [8.234, 2.994, 7.454], [7.775, 9.892, 10.724], [9.153, 5.465, 6.724], [6.266, 6.17, 13.542], [1.295, 6.296, 13.288], [6.089, 9.77, 6.934], [8.148, 8.577, 11.482], [3.84, 7.343, 12.246], [8.081, 5.749, 9.042], [0.184, 10.422, 10.558], [2.174, 1.948, 16.257], [5.876, 3.805, 6.314], [1.752, 9.39, 17.091], [0.398, 10.062, 12.127], [8.459, 3.752, 14.349], [1.101, 2.8, 10.617], [10.291, 7.312, 8.037], [7.688, 7.738, 7.512], [4.943, 3.433, 7.625], [10.251, 3.238, 11.338], [8.811, 6.591, 7.844], [9.366, 3.856, 6.571], [3.839, 0.305, 6.27], [2.488, 6.407, 12.189], [5.399, 0.698, 6.666], [2.454, 3.094, 11.424], [0.807, 4.736, 13.499], [7.714, 6.115, 12.858], [1.801, 6.933, 14.682], [3.363, 2.168, 12.386], [9.134, 4.345, 15.816], [5.242, 8.067, 8.724], [7.58, 4.003, 10.899], [4.792, 1.874, 11.712], [3.756, 8.474, 9.295], [8.5, 3.417, 5.182], [6.584, 8.789, 8.101], [3.874, 8.221, 10.855], [6.016, 4.742, 14.394], [1.533, 9.385, 7.121], [3.312, 3.668, 7.414], [7.314, 9.8, 9.15], [3.883, 8.329, 13.436], [0.505, 9.265, 9.514], [5.182, 1.82, 7.857], [9.998, 7.14, 16.704], [10.393, 6.91, 12.715], [5.779, 1.066, 12.736], [1.046, 8.33, 8.3], [1.036, 1.222, 10.209], [8.344, 9.983, 22.911], [4.846, 0.919, 24.438], [8.476, 7.48, 20.566], [1.668, 9.145, 19.042], [3.492, 8.002, 19.336], [4.84, 3.909, 19.209], [6.828, 10.394, 18.88], [4.843, 5.474, 20.802], [10.1, 1.096, 20.173], [10.091, 5.851, 22.63], [1.339, 4.732, 22.915], [3.094, 0.595, 22.626], [3.092, 5.842, 22.62], [1.058, 7.432, 19.945], [10.094, 0.6, 22.618], [8.982, 10.482, 14.254], [1.688, 3.246, 14.846], [6.594, 7.318, 24.012], [1.342, 0.917, 24.439], [8.421, 2.245, 20.533], [4.933, 9.454, 18.871], [1.339, 3.359, 24.389], [1.299, 2.275, 20.163], [0.632, 1.74, 13.696], [4.839, 3.361, 24.393], [8.33, 3.603, 18.949], [3.091, 3.317, 22.433], [6.336, 7.856, 19.032], [6.613, 1.273, 20.432], [8.341, 6.171, 24.445], [1.288, 10.307, 20.774], [1.29, 5.127, 20.886], [10.448, 3.462, 16.026], [9.795, 2.172, 18.41], [10.092, 8.574, 22.432], [6.593, 8.572, 22.428], [6.737, 6.397, 20.456], [10.093, 7.321, 24.017], [4.843, 6.169, 24.434], [6.502, 2.599, 18.861], [10.094, 3.324, 22.431], [1.562, 9.953, 14.537], [3.094, 7.316, 24.008], [3.093, 8.568, 22.424], [10.094, 2.067, 24.013], [6.595, 0.6, 22.621], [6.594, 2.065, 24.016], [3.079, 1.4, 20.458], [8.425, 10.233, 20.807], [8.344, 0.918, 24.439], [1.343, 9.982, 22.91], [3.093, 2.066, 24.017], [10.082, 6.111, 20.33], [6.586, 5.201, 18.882], [8.342, 8.613, 24.385], [2.871, 6.355, 20.398], [4.842, 8.61, 24.382], [8.345, 3.359, 24.387], [4.842, 4.728, 22.914], [6.594, 5.847, 22.623], [8.343, 4.734, 22.917], [3.146, 10.516, 19.062], [3.079, 5.099, 18.954], [8.262, 4.958, 20.755], [1.345, 8.611, 24.383], [4.844, 9.982, 22.91], [4.997, 10.314, 20.762], [8.276, 8.966, 19.213], [1.345, 6.17, 24.44], [10.08, 9.986, 18.72], [6.588, 3.32, 22.436], [10.003, 4.85, 18.821], [3.752, 7.024, 16.421], [5.157, 10.8, 13.939], [6.773, 2.354, 13.185], [8.624, 8.261, 13.779], [6.886, 10.862, 11.71], [9.388, 4.997, 12.304], [1.033, 6.696, 17.11], [3.488, 2.471, 18.649], [7.984, 4.216, 16.907], [0.09, 10.596, 16.24], [5.921, 5.934, 16.772], [4.859, 4.1, 17.173], [8.931, 1.507, 12.786], [9.421, 5.956, 15.654], [9.82, 8.446, 15.783], [4.854, 2.398, 20.733], [2.359, 4.732, 16.036], [1.379, 3.532, 18.186], [4.439, 1.97, 16.67], [3.628, 9.243, 15.36]]}, "notes_on_the_results": {"known_limit": "Where our DFT code holds a lanthanide's 4f shell in the core, it uses pslibrary's PAW files with an added f projector. That projector was set by agreement with VASP, so a repeat in VASP isn't wholly independent. "}, "run_times": ["melt and quench of 2 cells with the learned potential PET-MAD, 64 runs (164 atoms): 3,929 to 6,379 s each on 4 vCPUs (AMD EPYC).", "r²SCAN relaxation in our DFT code, 128 runs (164 atoms): 197 to 1,053 s each on 16 vCPUs (AMD EPYC, Intel Xeon).", "HSE06 single point in our DFT code, 4 runs (164 atoms): 778 to 956 s each on 16 vCPUs (AMD EPYC, Intel Xeon)."]}